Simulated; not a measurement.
{"formula": "Rb3Ge2Cl7", "space_group": "I4/mmm", "property": "refractive index and optical absorption", "method": {"name": "r²SCAN+rVV10 by independent particles, moved to HSE06's gap, without excitons, local fields, phonons or spin–orbit coupling", "program": "dft", "known_error": "In our tests on 54 crystals with direct gaps over 1.2 eV, it missed the refractive index measured below the gap by 3% on average, while Abbe numbers were about a quarter too high, and absorption near the edge was often only half the measured."}, "notes": ["The onsets share the error of HSE06's gap. In our tests on 31 oxides and halides of Zn, Cd, Ga, In, Ge, Sn or Sb, HSE06's gap was nearly always narrower than the measured one, by 0.55 eV on average.", "Coordinates of k are in the reciprocal axes of the conventional cell.", "The remaining notes are on the crystal's structure and ground state.", "The gap of a halide in r²SCAN+rVV10 is typically 25 to 35% too narrow, by our tests."], "caution": "Some of these results are doubtful; see the notes after them.", "structure": {"cell": {"a": 5.173, "c": 26.547}, "sites": [["Rb", "2a", 0, 0, 0], ["Rb", "4e", 0, 0, 0.1809], ["Ge", "4e", 0, 0, 0.3999], ["Cl", "2b", 0, 0, 0.5], ["Cl", "4e", 0, 0, 0.3023], ["Cl", "8g", 0, 0.5, 0.0971]], "relaxed_in": "r²SCAN+rVV10", "starting_structure": "a calculated one from the Alexandria database"}, "values": {"refractive_index_at_long_wavelengths": 2.13, "electronic_permittivity": 4.52, "refractive_index_at_589_nm": 2.27, "refractive_index_at_589_nm_by_polarisation": {"across c": 2.37, "along c": 2.09}, "birefringence_at_long_wavelengths": 0.236, "birefringence_at_589_nm": 0.283, "abbe_number": null, "onset_of_direct_absorption_at_1_per_μm_eV": 1.72, "onset_above_band_gap_eV": 0.0, "onset_of_direct_absorption_at_10_per_μm_eV": 2.53, "direct_absorption_at_589_nm_per_μm": 6.8, "efficiency_of_an_ideal_solar_cell_0.5_μm_thick_by_direct_absorption_percent": 28.6}, "ground_state": {"method": "r²SCAN+rVV10", "program": "dft", "energy_above_hull_meV_per_atom": 38, "magnetic_order": "none"}, "notes_on_the_results": {"notes": ["Every transition is moved up by 0.44 eV, which makes the least direct gap 1.72 eV, as in HSE06. That is also its band gap.", "The transition across r²SCAN+rVV10's least direct gap, at the zone-boundary point k = (0.5, 0.5, 0), is allowed: its Kane energy 2|p|²/m is 3.83 eV, as a mean over polarisations (5.7 across c and 0.00 along c). Another strong transition lies only 0.04 eV higher, and isn't counted.", "Some polarisation reaches 1 per μm at 1.72 eV, and at 2.60 eV all of them do, a spread of 0.89 eV. By axis, it is first reached at 1.72 eV across c and 2.60 eV along c.", "Up to 9 eV, the mean ε₂, smoothed by 0.1 eV, has peaks of 1.6 at 1.9 eV, 3.6 at 3.5 eV, 3.7 at 4.3 eV and 2.7 at 6.3 eV.", "Light of 589 nm lies above the direct gap, so the index there is the real part of a complex one, which we haven't tested and which can change fast with the wavelength. The mean index rises by 0.1434 from 656 to 486 nm, for an Abbe number of 8.9, which doesn't count, since the crystal absorbs at or near those wavelengths.", "Sunlight (AM1.5G) offers 22.0 mA/cm² above the band gap of 1.72 eV, of which a film 500 nm thick on a mirror, with no reflection at its front, absorbs 21.9. With only the radiative loss of a perfect absorber with that gap, a film's efficiency would be 28.6%.", "Spin–orbit coupling, which is left out, narrows the band gap by 0.07 eV, and may move the onsets by as much."]}, "run_times": {"this_property": ["HSE06 single point with band energies (12 atoms, 49 k-points, bands at 2 k-points): 42 s on 16 vCPUs (Intel Xeon).", "r²SCAN+rVV10 single point with independent-particle optics (12 atoms, 64 k-points, 115 bands, k·p interpolation between the k-points): 72 s on 4 vCPUs (Intel Xeon).", "r²SCAN+rVV10 single point with independent-particle optics (12 atoms, 64 k-points, 1 k-point for the optics, 20 empty bands): 49 s on 4 vCPUs (Intel Xeon).", "Together these used 19 vCPU-minutes."]}}